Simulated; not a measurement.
{"material": "amorphous Si₉₀C₁₀ at 2.202 g/cm³", "family": "covalent amorphous films", "design": {"base": "Si", "second": "C", "second_percent": 10, "third": null, "third_percent": 0, "fourth": null, "fourth_percent": 0, "packing": 93}, "nominal_atomic_percent": {"C": 10.0, "Si": 90.0}, "method": "One cell of this glass, which learned potentials quenched from the melt and DFT then relaxed. One cell's values scatter about the glass's. Springs hindered gas molecules from forming while it was hot, and where there is Si they also hinder any O from bonding to C or H. The density is an input. So fast a quench leaves far more dangling bonds than a real film has, and the composition may really crystallise or unmix. VASP then calculated the cells in r²SCAN+rVV10 at one k-point, without spin. A cell counts as relaxed if no force is over 0.15 eV/Å. A learned potential proposes how the ions follow a strain or a field, and directions in which it slides are pinned. That can leave one cell's modulus a fifth too high. The moduli are Voigt's averages, an upper bound. Neighbours are counted within 0.4 Å of the sum of their covalent radii but not across four-membered rings, and their means are over the atoms other than hydrogen. The mean bond length averages each kind of bond's median, and leaves out bonds to hydrogen. The formation energy is from the elements' crystals and molecules, whose runs had their own cutoff and k-meshes, with no correction. The electrons' responses are plain r²SCAN's. The spectrum is of independent electrons on a finer mesh, with the empty bands raised by HSE06's shift. The index is at 633 nm, from ε∞ in a finite field, with that spectrum's dispersion. A defect's absorption can pull a cell's index below √ε∞.", "check_against_measurements": {"summary": "Against measurements on deposited films, at their measured densities, this method's mean error, and its root-mean-square error in a change, were: Young's modulus 15% high and 31% (9 cases, and 4 with no value); index 31% high and 76% (10 cases, and 7 with no value); dielectric constant κ 4% low and 23% (13 cases, and 1 with no value). Over amorphous materials of all sorts, they were 1% high and 2% for 50 bond lengths, and 1% high and 13% for 53 coordination numbers. The index did no better than predicting no change. No formation energy or thermal conductivity was compared.", "properties": {"Young's modulus": {"bar": "missed, with an error in a change of 31%, against a bar of 22% and 143% for predicting no change", "least_change_taken_as_resolved": "37%"}, "dielectric constant κ": {"bar": "missed, with an error in a change of 23%, against a bar of 15% and 40% for predicting no change", "least_change_taken_as_resolved": "27%"}, "mean bond length": {"bar": "missed, with an error in a change of 2.7% among films, against a bar of 2% and 22% for predicting no change", "least_change_taken_as_resolved": "4%"}, "mean coordination number": {"bar": "missed, with an error in a change of 13% (15% among films), against a bar of 10% and 69% for predicting no change", "least_change_taken_as_resolved": "17%"}}, "failed": {"refractive index": "an error in a change of 76%, against a bar of 3.5% and 18% for predicting no change"}}, "atoms_in_the_cell": {"C": 10, "Si": 90}, "density_g_per_cm3": 2.202, "youngs_modulus_gpa": 116.879, "mean_coordination": 3.9, "mean_bond_length_angstrom": 2.292, "formation_energy_ev_per_atom": 0.262, "pressure_gpa": -3.938, "bulk_modulus_gpa": 65.232, "shear_modulus_gpa": 48.644, "electronic_dielectric_constant": 12.717, "hse06_gap_between_levels_at_gamma_ev": 0.734, "failures": [], "structure_from_the_learned_potential": {"cubic_cell_side_angstrom": 12.592, "positions_angstrom": {"C": [[10.432, 8.103, 1.636], [8.942, 10.915, 1.747], [0.513, 6.475, 1.726], [7.921, 8.456, 12.543], [9.662, 5.868, 12.168], [10.522, 10.388, 11.913], [9.412, 8.194, 10.038], [12.124, 7.695, 11.66], [6.797, 6.493, 10.506], [0.497, 9.638, 1.023]], "Si": [[4.705, 12.382, 10.849], [2.016, 0.734, 9.047], [11.566, 5.903, 11.581], [4.307, 1.943, 11.654], [1.187, 10.275, 2.658], [7.578, 5.767, 2.407], [8.46, 2.965, 7.713], [6.722, 4.993, 4.745], [11.496, 11.414, 7.546], [9.782, 6.265, 1.456], [9.274, 12.041, 7.01], [0.289, 11.195, 5.69], [8.301, 11.714, 9.19], [5.994, 9.404, 2.561], [4.895, 6.468, 5.14], [11.273, 5.143, 9.417], [6.753, 4.747, 11.125], [2.106, 9.565, 12.587], [9.409, 9.442, 0.643], [6.608, 7.639, 1.1], [6.434, 6.564, 8.557], [6.007, 12.455, 8.893], [11.002, 8.977, 10.736], [2.458, 12.168, 1.9], [6.423, 0.584, 1.955], [3.253, 5.125, 4.044], [9.848, 3.201, 9.79], [0.316, 1.991, 12.026], [7.374, 0.978, 4.044], [7.709, 5.112, 6.96], [1.398, 7.845, 11.134], [1.441, 6.569, 3.391], [5.292, 3.347, 10.063], [10.462, 11.987, 2.332], [5.98, 10.01, 5.981], [4.509, 2.415, 6.524], [0.366, 4.093, 6.209], [5.793, 2.724, 4.6], [2.391, 8.7, 3.973], [12.353, 7.923, 7.002], [9.605, 12.044, 11.274], [6.182, 2.169, 8.223], [12.137, 9.535, 8.767], [1.585, 9.233, 6.106], [3.294, 9.251, 7.778], [3.215, 4.473, 9.931], [2.655, 5.495, 7.958], [4.785, 8.666, 4.36], [11.771, 5.102, 2.243], [7.717, 11.444, 5.191], [2.467, 11.581, 10.638], [4.324, 7.045, 7.5], [8.01, 12.086, 0.553], [8.494, 7.159, 11.307], [5.351, 7.22, 11.652], [12.109, 1.96, 6.579], [6.59, 9.238, 11.367], [7.27, 8.506, 7.404], [11.727, 10.611, 3.775], [10.265, 8.754, 3.451], [12.223, 7.993, 0.962], [1.18, 12.438, 12.454], [4.85, 11.393, 1.776], [1.246, 0.768, 5.334], [4.569, 11.231, 7.374], [8.896, 4.152, 11.783], [9.59, 1.657, 3.621], [4.016, 3.046, 3.057], [1.775, 9.55, 9.561], [0.576, 3.202, 1.478], [12.314, 0.753, 8.609], [2.192, 2.499, 10.676], [10.817, 7.311, 5.256], [9.805, 1.6, 6.081], [10.031, 7.016, 8.747], [8.22, 10.097, 3.292], [2.007, 1.667, 3.062], [7.067, 4.093, 0.792], [0.337, 5.773, 7.852], [12.175, 5.517, 4.514], [3.127, 0.541, 6.877], [11.088, 1.32, 10.572], [5.957, 11.205, 12.337], [8.998, 7.031, 6.697], [2.758, 4.064, 6.119], [1.117, 5.289, 0.394], [3.013, 6.169, 11.564], [5.329, 2.507, 1.136], [8.03, 9.397, 9.429], [11.929, 11.072, 0.457]]}}, "structure_relaxed_by_dft": {"cubic_cell_side_angstrom": 12.592, "positions_angstrom": {"C": [[10.411, 8.092, 1.638], [8.943, 10.916, 1.749], [0.502, 6.49, 1.736], [7.916, 8.447, 12.536], [9.676, 5.853, 12.177], [10.511, 10.384, 11.899], [9.411, 8.155, 10.014], [12.123, 7.697, 11.657], [6.775, 6.468, 10.523], [0.477, 9.64, 1.026]], "Si": [[4.72, 12.382, 10.874], [2.034, 0.729, 9.012], [11.567, 5.901, 11.581], [4.307, 1.939, 11.65], [1.187, 10.271, 2.66], [7.58, 5.776, 2.411], [8.468, 2.949, 7.713], [6.718, 5.012, 4.76], [11.477, 11.425, 7.548], [9.777, 6.251, 1.468], [9.264, 12.054, 7.013], [0.266, 11.21, 5.69], [8.295, 11.705, 9.192], [5.995, 9.404, 2.567], [4.889, 6.491, 5.165], [11.282, 5.111, 9.427], [6.811, 4.703, 11.104], [2.123, 9.548, 0.06], [9.394, 9.44, 0.644], [6.603, 7.642, 1.117], [6.405, 6.559, 8.572], [5.996, 12.449, 8.905], [10.998, 8.97, 10.733], [2.475, 12.156, 1.882], [6.417, 0.602, 1.962], [3.266, 5.141, 4.052], [9.855, 3.17, 9.778], [0.332, 1.985, 11.994], [7.374, 0.996, 4.049], [7.708, 5.115, 7.005], [1.408, 7.863, 11.157], [1.431, 6.579, 3.411], [5.311, 3.333, 10.065], [10.485, 11.997, 2.316], [5.983, 10.023, 5.988], [4.511, 2.427, 6.523], [0.351, 4.077, 6.211], [5.806, 2.739, 4.596], [2.397, 8.707, 3.987], [12.372, 7.922, 6.983], [9.595, 12.045, 11.264], [6.179, 2.162, 8.217], [12.127, 9.55, 8.764], [1.596, 9.268, 6.122], [3.3, 9.26, 7.797], [3.224, 4.474, 9.918], [2.649, 5.501, 7.95], [4.791, 8.678, 4.374], [11.76, 5.09, 2.252], [7.714, 11.459, 5.195], [2.481, 11.601, 10.598], [4.315, 7.055, 7.517], [8.008, 12.11, 0.558], [8.492, 7.144, 11.321], [5.347, 7.22, 11.675], [12.091, 1.957, 6.593], [6.569, 9.231, 11.349], [7.244, 8.492, 7.406], [11.725, 10.6, 3.77], [10.269, 8.745, 3.453], [12.202, 8.0, 0.966], [1.204, 12.434, 12.424], [4.863, 11.409, 1.786], [1.231, 0.785, 5.321], [4.567, 11.241, 7.376], [8.936, 4.09, 11.8], [9.601, 1.71, 3.592], [4.012, 3.068, 3.06], [1.771, 9.537, 9.562], [0.561, 3.203, 1.462], [12.329, 0.752, 8.609], [2.205, 2.491, 10.639], [10.84, 7.315, 5.253], [9.8, 1.602, 6.072], [10.051, 6.995, 8.721], [8.215, 10.112, 3.293], [2.003, 1.666, 3.057], [7.01, 4.13, 0.769], [0.321, 5.758, 7.851], [12.182, 5.504, 4.522], [3.137, 0.543, 6.843], [11.102, 1.296, 10.57], [5.98, 11.189, 12.341], [9.001, 7.044, 6.673], [2.756, 4.065, 6.118], [1.144, 5.298, 0.417], [3.003, 6.161, 11.562], [5.311, 2.512, 1.14], [8.027, 9.389, 9.418], [11.935, 11.082, 0.443]]}}, "run_times": ["melt and quenches on learned NEPs in LAMMPS, and an anneal on PET-MAD-S 1.6, 6 runs (100 atoms): 2,763 to 4,478 s each on 4 vCPUs (AMD EPYC, Intel Xeon).", "r²SCAN+rVV10 relaxation in VASP, 6 runs (100 atoms): 329 to 2,093 s each on 16 vCPUs (AMD EPYC, Intel Xeon).", "r²SCAN response to a field in VASP (100 atoms): 1,730 s on 16 vCPUs (AMD EPYC).", "r²SCAN+rVV10 force constants in VASP (100 atoms): 445 s on 16 vCPUs (Intel Xeon).", "r²SCAN+rVV10 elastic constants in VASP, 6 runs (100 atoms): 721 to 1,201 s each on 16 vCPUs (AMD EPYC, Intel Xeon).", "HSE06 levels in VASP, 4 runs (100 atoms): 66 to 137 s each on 16 vCPUs (AMD EPYC, Intel Xeon).", "r²SCAN optical spectrum in VASP, 4 runs (100 atoms): 371 to 573 s each on 16 vCPUs (AMD EPYC, Intel Xeon).", "r²SCAN response to a field in VASP, with no result, 3 runs: 58 to 115 s each on 16 vCPUs (AMD EPYC, Intel Xeon)."]}